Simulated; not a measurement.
{"material": "amorphous SiO₂/largely crystalline HfO₂ with an oxide layer of 75% P and 25% Y", "family": "dipole layers between amorphous silica and largely crystalline hafnia", "design": {"dopant": "P", "codopant": "Y", "share": 25}, "added_cations_1e14_per_cm2": {"P": 5.44, "Y": 1.81}, "method": "Learned potentials made this structure. NEP89 quenched the two films, and PET-MAD relaxed them, and then, with every mass set to 25 u, melted the middle of the stack at 5000 K, held it at 3200 K for 4.5 ps, cooled it to 1400 K in 9 ps and then to 100 K, and relaxed it. r²SCAN at 500 eV (PAW, Γ point, dipole correction) then relaxed it for up to 12 steps, towards 0.12 eV/Å. Atoms tagged 0 stayed where the potentials put them, and those tagged 2 moved as one body. The undoped stacks' and crystalline oxides' values were calculated beforehand in the DFT code, with the same PAW files. A threshold shift is the vacuum step of a blank, which is the same stack with a layer of HfO₂, less this stack's. Each film's order is measured by the strongest Bragg peak of its outermost 12 cations, which is 1 in a perfect crystal. With only that many atoms, even a glass has a sizeable peak by chance. They are mostly atoms that are held during the melt, so either film can be less ordered nearer the layer. A cell counts only if a chain of bonds to oxygen joins the silica to the hafnia. By our own rule, a bond is within 1.25 times the sum of two covalent radii, or 3.1 Å for Ag, Cd, Hg, Tl, Pb, Bi and Po. This test wasn't applied to the blank's cells, or to those of the check against measurements. In trials with P alone, no chain of bonds joined the silica to the hafnia in 3 of 16 cells. The shift of such a cell is that of two separate faces with the oxide between them, and not of a bonded gate stack.", "check_against_measurements": "This method missed its check: for six elements, differences between mean shifts were 0.32 V off, where 0.25 was allowed and predicting no change gives 0.44. That supports a large change's direction, and not its size. The other quantities are unchecked. No measured shift was compared for P. Measured with Y alone, in other stacks: −0.14 V for 0.1 nm of its oxide, and −0.22 V for 0.7 nm (Zheng et al., IEEE Transactions on Electron Devices, 2022).", "limits": "There is no silicon channel, gate metal or fixed charge, and the layer was put at the interface by hand. The potentials have no explicit long-range electrostatics. PET-MAD's energies favour large dipoles more than r²SCAN's do, so it probably exaggerates differences between layers. The slab's free faces can set its gap. The melt's height is fixed by an assumed volume for each oxide, which the added thickness mostly repeats.", "zero_of_the_shifts": "The blank only adds HfO₂ to HfO₂, which should shift nothing, yet its vacuum step lies 0.26 ± 0.05 V from that of the stack with no layer, for an unknown cause. So the zero of these shifts is unsure by about that much, and those from the blank were mostly more negative than the measured ones.", "threshold_shift_of_all_cells_V": {"mean": -0.42, "standard_error": 0.111, "cells": 114, "mean_from_the_stack_with_no_layer": -0.139}, "r2SCAN": {"vacuum_step_hafnia_less_silica_eV": -1.222, "slab_gap_eV": 4.214, "highest_filled_state_shares": {"Si": 0.0, "O": 0.95, "Hf": 0.05, "P": 0.0, "Y": 0.0}, "lowest_empty_state_shares": {"Si": 0.0, "O": 0.4, "Hf": 0.6, "P": 0.0, "Y": 0.0}, "threshold_shift_V": -0.619, "largest_force_left_eV_per_angstrom": 0.093, "dopants": {"P": {"effective_coordination_number": 3.89, "oxygen_bond_angstrom": 1.537, "share_of_its_oxygens_on_Si": 0.05, "share_of_its_oxygens_on_Hf": 0.68}, "Y": {"effective_coordination_number": 5.14, "oxygen_bond_angstrom": 2.274, "share_of_its_oxygens_on_Si": 0.33, "share_of_its_oxygens_on_Hf": 0.42}}, "strongest_Bragg_peak_of_the_outermost": {"Hf": 1.0, "Si": 0.5}, "fewest_bonds_to_cut_to_part_the_films": 6, "Si_O_Si_bridges": 46, "oxygens_on_one_Si": 4, "O_O_bonds": 0}, "structure_from_the_learned_potentials": {"cell_angstrom": [10.5, 10.5, 30.0], "elements": "Si O O O O Si Si O O O Si O Si O O Si Si O Si Si O O O O O O O Si O O Si O O O O O O O Si O Si Si O O Si O Si O O O O Si O O O O Si O O O Si O O Si O O Si O O Si Si Si O O O O Hf O O Hf Hf O O O O O Hf O O O O O Hf O O O Hf O O O O O O Hf O O Hf Hf Hf O O O O O Hf O O Hf Hf Hf O O Hf O O Hf O O O O Hf Hf O O Hf O Hf O Hf Hf O Hf Hf O O P O O O Y O Y P O O O O O O P O O O O P O P P O O", "tags": "11111010010010001101010101001101001111001001101010010010000111100101101111211121121112111212112221221111212212122111111222222121212211222212222211111111111111111111111111", "positions_angstrom": [[6.898, 6.378, 13.315], [7.734, 6.854, 14.66], [1.967, 8.305, 11.155], [8.478, 10.088, 12.879], [7.83, 5.24, 12.594], [1.683, 9.349, 5.873], [9.132, 7.057, 9.538], [3.358, 4.165, 8.469], [4.925, 0.256, 5.631], [8.817, 8.455, 10.426], [9.61, 0.079, 6.058], [5.833, 0.377, 8.098], [3.143, 1.926, 11.441], [0.012, 7.313, 8.75], [5.95, 8.423, 5.302], [5.747, 9.278, 8.368], [8.001, 2.297, 9.983], [2.261, 3.207, 11.915], [7.364, 8.308, 6.146], [5.937, 1.301, 11.804], [2.105, 6.207, 7.717], [10.464, 4.376, 12.172], [8.967, 1.576, 5.88], [7.106, 1.77, 12.82], [4.511, 8.769, 7.422], [5.656, 8.737, 9.89], [7.072, 8.589, 7.729], [4.584, 9.181, 5.828], [8.955, 1.376, 10.973], [2.514, 0.472, 11.802], [1.116, 0.447, 8.179], [4.564, 2.036, 12.196], [8.209, 4.13, 6.57], [3.106, 8.949, 5.15], [9.648, 7.887, 13.087], [2.39, 5.84, 12.263], [6.478, 1.81, 10.339], [5.727, 10.191, 11.949], [8.014, 2.541, 6.802], [8.266, 6.064, 8.47], [9.352, 8.926, 11.949], [0.682, 6.831, 7.345], [0.907, 7.991, 6.267], [0.12, 9.94, 11.799], [5.648, 8.626, 11.529], [1.533, 2.036, 8.164], [8.596, 1.194, 12.561], [8.243, 2.182, 8.374], [1.472, 4.932, 10.013], [2.145, 10.183, 7.185], [6.48, 2.259, 6.394], [1.546, 9.869, 11.112], [10.131, 0.107, 7.615], [10.202, 5.732, 6.689], [5.479, 5.78, 13.743], [7.892, 6.78, 5.976], [8.597, 5.654, 6.92], [3.987, 2.076, 7.204], [8.492, 9.428, 5.738], [9.465, 6.099, 10.747], [1.468, 4.594, 11.6], [3.543, 6.482, 9.973], [8.344, 3.78, 10.519], [5.31, 1.259, 6.835], [0.48, 10.253, 5.179], [3.456, 1.969, 9.853], [3.064, 2.584, 8.402], [1.354, 10.307, 9.596], [4.287, 7.894, 12.035], [2.675, 5.5, 9.037], [3.034, 7.126, 11.395], [8.994, 4.833, 11.572], [3.387, 7.726, 20.396], [5.106, 0.187, 18.768], [1.914, 9.242, 23.036], [2.033, 4.714, 16.314], [7.562, 8.836, 18.435], [9.504, 10.473, 16.662], [8.913, 9.242, 23.034], [0.914, 0.542, 17.109], [2.002, 6.16, 20.727], [3.665, 8.916, 24.849], [8.726, 5.581, 19.456], [4.427, 5.947, 16.731], [0.228, 10.484, 21.156], [1.91, 1.269, 22.834], [6.998, 4.063, 19.617], [0.21, 5.095, 21.084], [3.751, 5.3, 21.231], [5.414, 3.99, 23.034], [6.856, 5.28, 21.215], [8.914, 3.994, 23.038], [5.383, 0.887, 20.704], [3.61, 10.45, 21.156], [3.663, 1.223, 24.789], [0.163, 6.475, 24.799], [3.665, 10.355, 23.318], [0.706, 7.721, 20.701], [7.164, 6.474, 24.794], [1.915, 3.994, 23.033], [9.114, 4.234, 14.908], [7.174, 0.168, 21.247], [10.43, 6.84, 15.401], [10.017, 3.95, 19.31], [0.166, 3.664, 24.848], [9.184, 8.609, 19.517], [5.413, 7.769, 24.424], [0.163, 10.357, 23.319], [8.665, 5.857, 16.179], [7.162, 3.664, 24.85], [5.722, 2.719, 20.24], [0.163, 8.917, 24.848], [8.911, 1.27, 22.838], [1.645, 9.976, 18.616], [5.278, 6.723, 20.766], [5.472, 5.518, 19.004], [8.658, 2.964, 20.528], [9.043, 0.958, 20.579], [9.06, 7.076, 20.69], [8.913, 7.77, 24.425], [8.915, 6.521, 22.84], [3.665, 6.474, 24.796], [5.413, 2.518, 24.424], [5.411, 1.269, 22.838], [0.163, 1.224, 24.791], [1.904, 9.425, 20.438], [7.162, 8.915, 24.849], [8.48, 7.761, 16.991], [5.411, 6.517, 22.841], [5.838, 7.694, 17.879], [8.914, 2.518, 24.424], [1.913, 7.771, 24.428], [6.955, 7.796, 20.292], [1.702, 5.044, 18.894], [0.164, 5.109, 23.325], [5.415, 9.24, 23.032], [3.665, 5.107, 23.323], [7.164, 1.223, 24.795], [8.421, 1.596, 17.376], [7.164, 5.106, 23.323], [1.912, 6.521, 22.843], [1.914, 2.519, 24.42], [7.165, 10.357, 23.321], [3.664, 3.665, 24.848], [2.422, 7.127, 14.915], [5.623, 0.72, 17.415], [2.176, 0.826, 15.442], [0.929, 9.009, 15.876], [10.234, 1.834, 18.763], [9.139, 8.798, 15.049], [3.695, 2.947, 15.278], [3.704, 5.211, 14.811], [1.351, 5.4, 17.422], [6.676, 10.229, 16.876], [1.533, 6.982, 17.297], [9.592, 2.045, 13.576], [2.48, 2.056, 17.447], [10.327, 5.087, 17.433], [6.772, 7.699, 12.272], [3.171, 1.802, 16.099], [6.864, 5.493, 17.018], [8.364, 3.543, 18.086], [4.452, 0.811, 16.388], [10.266, 2.34, 16.061], [1.269, 7.533, 15.773], [6.299, 2.074, 17.577], [9.242, 2.717, 14.978], [5.626, 6.222, 17.575], [8.0, 0.368, 18.953], [7.925, 2.075, 15.421]]}, "structure_after_r2SCAN": {"cell_angstrom": [10.5, 10.5, 30.0], "elements": "Si O O O O Si Si O O O Si O Si O O Si Si O Si Si O O O O O O O Si O O Si O O O O O O O Si O Si Si O O Si O Si O O O O Si O O O O Si O O O Si O O Si O O Si O O Si Si Si O O O O Hf O O Hf Hf O O O O O Hf O O O O O Hf O O O Hf O O O O O O Hf O O Hf Hf Hf O O O O O Hf O O Hf Hf Hf O O Hf O O Hf O O O O Hf Hf O O Hf O Hf O Hf Hf O Hf Hf O O P O O O Y O Y P O O O O O O P O O O O P O P P O O", "tags": "11111010010010001101010101001101001111001001101010010010000111100101101111211121121112111212112221221111212212122111111222222121212211222212222211111111111111111111111111", "positions_angstrom": [[6.832, 6.192, 13.226], [7.699, 6.573, 14.582], [1.98, 8.321, 11.12], [8.401, 9.879, 12.777], [7.801, 5.118, 12.474], [1.683, 9.349, 5.873], [9.147, 6.992, 9.536], [3.358, 4.165, 8.469], [4.925, 0.256, 5.631], [8.783, 8.356, 10.409], [9.61, 0.079, 6.058], [5.833, 0.377, 8.098], [3.152, 1.921, 11.451], [0.012, 7.313, 8.75], [5.95, 8.423, 5.302], [5.747, 9.278, 8.368], [7.99, 2.199, 9.964], [2.346, 3.245, 11.974], [7.364, 8.308, 6.146], [5.94, 1.238, 11.78], [2.105, 6.207, 7.717], [10.495, 4.309, 12.172], [8.967, 1.576, 5.88], [7.167, 1.655, 12.742], [4.511, 8.769, 7.422], [5.653, 8.708, 9.882], [7.072, 8.589, 7.729], [4.584, 9.181, 5.828], [8.901, 1.15, 10.839], [2.459, 0.499, 11.812], [1.116, 0.447, 8.179], [4.582, 1.993, 12.202], [8.209, 4.13, 6.57], [3.106, 8.949, 5.15], [9.685, 7.711, 12.999], [2.352, 5.852, 12.199], [6.444, 1.788, 10.317], [5.712, 10.134, 11.937], [8.014, 2.541, 6.802], [8.266, 6.064, 8.47], [9.357, 8.792, 11.908], [0.682, 6.831, 7.345], [0.907, 7.991, 6.267], [0.091, 9.857, 11.797], [5.642, 8.565, 11.523], [1.533, 2.036, 8.164], [8.605, 0.967, 12.436], [8.243, 2.182, 8.374], [1.477, 4.877, 9.988], [2.145, 10.183, 7.185], [6.48, 2.259, 6.394], [1.524, 9.87, 11.115], [10.131, 0.107, 7.615], [10.202, 5.732, 6.689], [5.428, 5.525, 13.596], [7.892, 6.78, 5.976], [8.597, 5.654, 6.92], [3.987, 2.076, 7.204], [8.492, 9.428, 5.738], [9.512, 5.995, 10.702], [1.477, 4.584, 11.582], [3.54, 6.487, 9.961], [8.45, 3.634, 10.516], [5.31, 1.259, 6.835], [0.48, 10.253, 5.179], [3.444, 1.975, 9.863], [3.064, 2.584, 8.402], [1.33, 10.321, 9.604], [4.27, 7.876, 12.043], [2.675, 5.5, 9.037], [3.023, 7.128, 11.382], [9.034, 4.736, 11.536], [3.391, 6.783, 20.136], [5.417, -0.785, 18.437], [1.938, 8.254, 22.744], [1.942, 4.078, 15.969], [7.435, 8.178, 18.352], [9.706, 9.995, 16.315], [8.937, 8.254, 22.743], [1.084, -0.081, 16.959], [2.019, 5.217, 20.439], [3.689, 7.928, 24.557], [8.847, 4.846, 19.388], [4.42, 5.176, 16.568], [0.313, 9.568, 20.909], [1.934, 0.281, 22.543], [7.021, 3.074, 19.426], [0.38, 3.998, 20.844], [3.76, 4.349, 20.932], [5.437, 3.002, 22.743], [6.828, 4.304, 20.958], [8.938, 3.006, 22.746], [5.378, -0.034, 20.42], [3.648, 9.489, 20.86], [3.687, 0.235, 24.497], [0.186, 5.487, 24.508], [3.689, 9.367, 23.026], [0.661, 6.783, 20.381], [7.188, 5.486, 24.502], [1.939, 3.006, 22.742], [9.08, 3.834, 14.713], [7.17, -0.771, 20.911], [10.437, 6.44, 15.258], [10.062, 3.179, 19.093], [0.19, 2.676, 24.556], [9.028, 8.175, 19.61], [5.437, 6.782, 24.133], [0.187, 9.369, 23.028], [8.698, 5.41, 15.997], [7.186, 2.676, 24.558], [5.652, 1.782, 19.942], [0.187, 7.93, 24.556], [8.935, 0.282, 22.546], [1.728, 9.248, 18.434], [5.281, 5.77, 20.483], [5.588, 4.612, 18.72], [8.678, 2.006, 20.215], [9.078, -0.073, 20.275], [9.04, 6.402, 20.526], [8.937, 6.782, 24.134], [8.939, 5.533, 22.549], [3.689, 5.486, 24.505], [5.437, 1.53, 24.132], [5.435, 0.281, 22.547], [0.187, 0.236, 24.499], [1.937, 8.503, 20.175], [7.186, 7.927, 24.557], [8.513, 7.206, 17.012], [5.435, 5.529, 22.549], [5.796, 6.895, 17.785], [8.938, 1.531, 24.132], [1.937, 6.783, 24.137], [6.961, 6.901, 20.136], [1.7, 4.228, 18.562], [0.188, 4.121, 23.034], [5.438, 8.252, 22.741], [3.688, 4.12, 23.032], [7.188, 0.235, 24.504], [8.564, 1.001, 17.091], [7.188, 4.118, 23.031], [1.936, 5.533, 22.552], [1.938, 1.531, 24.129], [7.189, 9.369, 23.03], [3.687, 2.677, 24.557], [2.469, 6.53, 14.805], [5.788, -0.101, 17.069], [2.268, 0.343, 15.24], [1.164, 8.468, 15.851], [10.384, 1.121, 18.424], [9.059, 8.391, 14.963], [3.92, 2.349, 15.222], [3.739, 4.622, 14.606], [1.307, 4.714, 17.139], [6.804, 9.429, 16.442], [1.553, 6.29, 17.137], [9.703, 1.766, 13.366], [2.715, 1.362, 17.346], [10.276, 4.496, 17.205], [6.725, 7.57, 12.253], [3.334, 1.18, 15.953], [6.898, 4.87, 16.671], [8.382, 2.88, 17.875], [4.534, 0.041, 16.16], [10.345, 1.965, 15.859], [1.338, 6.989, 15.661], [6.396, 1.272, 17.288], [9.323, 2.332, 14.796], [5.657, 5.441, 17.361], [8.074, -0.318, 18.556], [8.037, 1.59, 15.191]]}, "notes_on_the_results": {"note": "This is one small cell. Its step scatters from cell to cell by 0.6 to 1.2 V, depending on the layer, so only the mean of many is a prediction. A state's shares are as the DFT code divides it among the atoms, and another division would give other shares. In 26 of the 114 cells in the mean, cutting 3 bonds or fewer would part the two films. The other 88 have a mean shift of −0.44 ± 0.13 V."}, "run_times": ["melt and quench of 2 cells with the learned potential PET-MAD, 64 runs (170 atoms): 2,610 to 5,539 s each on 4 vCPUs (AMD EPYC, Intel Xeon).", "r²SCAN relaxation, 128 runs (170 atoms): 126 to 662 s each on 16 vCPUs (AMD EPYC, Intel Xeon).", "HSE06 single point, 3 runs (170 atoms): 481 to 887 s each on 16 vCPUs (AMD EPYC, Intel Xeon)."]}